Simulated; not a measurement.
{"formula": "Co2Al", "space_group": "P-3m1", "property": "magnetic ground state among collinear orders", "method": {"name": "r²SCAN", "program": "dft", "known_error": "On metals of V to Ni other than oxides and halides in our tests, it told rightly whether a magnet has a net moment or is an antiferromagnet in 82 of 96, made strong magnets' net moments 14% too large on average, and gave moments to 13 of 22 that have no magnetic order. Its competing phases and elements may have used any of our builds. Put on one zero, their energies agreed within 0.13 meV per atom in nine of ten, but about one magnetic run in fifty ended in another state."}, "notes": ["The moments are spins alone, and a site's is that within a sphere whose radius is about 0.4 of its atom's shortest bond.", "A label such as Co1 counts that element's sites, in the structure's order.", "Moments that are too large can reverse the polarisation's sign, as they do in iron.", "r²SCAN puts the magnetic metals Cr, Fe and Co too low in energy beside many of their compounds, so one that has been made can seem unstable, most of all where that element is among its competing phases.", "In our tests r²SCAN made most magnetic metals' net moments too large, a few by over half. A weak moment can be several times too large, and even a large one may not be real."], "caution": "Some of these results are doubtful; see the notes after them.", "values": {"magnetic_order": "ferromagnetic", "kind_of_order_is_decided_in_this_method": true, "net_moment_μB_per_formula_unit": 2.87, "magnetisation_T": 0.97, "site_moments_μB": {"Co1": 2.23, "Co2": 1.22, "Co3": 1.43, "Al": -0.05}, "spin_polarisation_at_fermi_level_percent": -22, "list_of_orders": [{"order": "parallel spins", "energy_meV_per_magnetic_atom": 0}, {"order": "spins opposed in 1/3 of the Co1–Co3 pairs at 2.45 Å, none of the Co1–Co2 pairs at 2.46 Å and 2/3 of the Co3–Co3 pairs at 2.79 Å", "energy_meV_per_magnetic_atom": 69}, {"order": "spins opposed in none of the Co1–Co3 pairs at 2.45 Å, half of the Co1–Co2 pairs at 2.46 Å and none of the Co3–Co3 pairs at 2.79 Å", "energy_meV_per_magnetic_atom": 75}, {"order": "spins opposed in all of the Co1–Co3 pairs at 2.45 Å, half of the Co1–Co2 pairs at 2.46 Å and none of the Co3–Co3 pairs at 2.79 Å (0.8 to 1.2 μB on Co)", "energy_meV_per_magnetic_atom": 309}]}, "structure": {"cell": {"a": 4.017, "c": 4.918}, "sites": [["Co", "1a", 0, 0, 0], ["Co", "1b", 0, 0, 0.5], ["Co", "2d", "1/3", "2/3", 0.1585], ["Al", "2d", "1/3", "2/3", 0.6653]], "relaxed_in": "r²SCAN", "starting_structure": "a calculated one from the Alexandria database"}, "ground_state": {"method": "r²SCAN", "program": "dft", "energy_above_hull_meV_per_atom": 36}, "notes_on_the_results": {"notes": ["By their coarse meshes of k-points, the list's energies can be several meV off.", "The polarisation is averaged over about 0.1 eV, and is negative since it favours the minority spin.", "This is the lowest state found from 14 collinear starts. The list's distances and energies, per Co, are from rougher runs with fewer k-points, on the structure relaxed from parallel spins. With the two compared states relaxed and with the full k-points, the best other state lies 59 meV per Co higher. The list leaves out further states, from +95 up.", "It isn't a half-metal: the minority spin has a gap of 0.18 eV, but the Fermi level lies 0.15 eV above it."]}}